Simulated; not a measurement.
{"formula": "GdCu3Mn4O12", "space_group": "Im-3", "property": "Mössbauer parameters", "of": {"nucleus": "155Gd"}, "method": {"name": "r²SCAN", "program": "dft", "known_error": "In our tests its isomer shifts missed 17 measured ones by 0.02 mm/s on average, of a range of 0.7."}, "notes": ["The parameters are for atoms at rest. Velocities are for the γ ray of 86.5 keV. They are calculated without the U, on the structure and in the magnetic order that r²SCAN+U gave.", "The isomer shift is against a source in SmPd₃, from the density at the nucleus by a straight line that is fitted to the measured shifts of 17 sites. Thirteen of those sites are in closely related silicides, and none is in an oxide.", "The remaining notes are on the crystal's structure and ground state.", "r²SCAN+U can choose the wrong magnetic order, or give one to a crystal that really has none."], "caution": "The crystal's structure or ground state is in some doubt; see the notes after the results.", "values": {"sites": {"Gd": {"isomer_shift_mm_per_s": 0.64, "quadrupole_coupling_mm_per_s": 0}}}, "structure": {"cell": {"a": 7.273}, "sites": [["Gd", "2a", 0, 0, 0], ["Cu", "6b", 0, 0.5, 0.5], ["Mn", "8c", 0.25, 0.25, 0.25], ["O", "24g", 0, 0.1793, 0.2986]], "relaxed_in": "r²SCAN+U (U = 3 eV on Cu and 1.7 eV on Mn)", "starting_structure": "a calculated one from the Materials Project"}, "ground_state": {"method": "r²SCAN+U", "program": "dft", "energy_above_hull_meV_per_atom": 0, "magnetic_order": "ferrimagnetic", "kind_of_order_is_decided_in_this_method": false}, "notes_on_the_results": {"notes": ["No hyperfine field is given, since in our tests at Eu and Gd its contact part was 3 to 8 times the whole measured field.", "The remaining notes are on the crystal's structure and ground state.", "The magnetic order is undecided, since the lowest states are too close to rank with confidence.", "The Mn ions lie on a symmetry axis and, by a rough count from the net moment, may have their d level partly filled, and no run started from a Jahn–Teller distortion that alternates from ion to ion. So r²SCAN+U could have missed a gap that needs such a distortion, or an order of the orbitals or charges.", "The electrons with a U may settle in several states, and this is the lowest that a search found in this cell.", "The ground state's Fermi level lies about 0.6 eV above a gap of about 0.4 eV, with 1 electron between them for every 20 atoms.", "The crystal comes out as a metal with its U, which suits insulators: a U favours moments, and an order of charges or orbitals that would open a gap can be missed."]}, "run_times": {"this_property": ["r²SCAN single point (20 atoms, 4×4×4 k-mesh, spin-polarised): 50 s on 4 vCPUs (AMD EPYC).", "r²SCAN single point (20 atoms, 8×8×8 k-mesh, spin-polarised): 62 s on 16 vCPUs (AMD EPYC).", "r²SCAN single point with electric field gradients, 6 runs (20 atoms, spin-polarised): from 58 s (8×8×8 k-mesh) to 7.3 min (10×10×10 k-mesh) on 16 vCPUs (AMD EPYC), summing to 19 min.", "Together these used 5.4 vCPU-hours."]}}